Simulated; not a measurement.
{"formula": "Sc8Co2Sn", "space_group": "C2/m", "property": "orbital make-up of the electronic states", "method": {"name": "r²SCAN, with Löwdin's projections of the states", "program": "our DFT code", "known_error": "In our tests on 61 crystals, our DFT code and VASP agreed within 0.05 eV on a centre and 1 point on a share nine times in ten, but another choice of orbitals often changes a share by 10 to 60% of itself, and typically moves a centre by 0.1 eV, or by 0.3 for an early metal's d and 0.7 for a metal's p."}, "notes": ["Our DFT code projects the states on free atoms' orbitals, made orthogonal by Löwdin's method, and our own script averages over energy, so counts and shares are approximate.", "A shell's centre is the mean energy of the middle 80% of its filled states, over all its element's atoms, and its marks are the means around their 10% and 90% points. Its count includes its share of the bonds, so a formally empty shell has one too.", "Energies are from the Fermi level, and states are counted down to −12 eV, or −17 for Sc 3d, Sn 5s and Sn 5p. A shell may have gaps between its marks, so its centre is a mean and needn't be a level. Weight in a distant band can pull a mark far out, and the centre too.", "Densities of states are of both spins, and are converged to about 5%, except beside narrow peaks and in dips. Those at the Fermi level are averaged over about 0.1 eV, so beside a steep edge they take in its tail.", "The rest of the states lies in shells that aren't named, such as most elements' outer s, or in no orbital, as between the atoms. Most metals' empty p shells aren't projected on, so their neighbours' counts and shares take in part of that weight.", "The d shell of Sc is wide enough to take in part of the neighbours' states, so its weight in the filled states and at the Fermi level can be too high.", "These states are calculated without spin–orbit coupling, which would split Sn 5p.", "The remaining notes are on the crystal's structure and ground state.", "r²SCAN puts the magnetic metals Cr, Fe and Co too low in energy beside many of their compounds, so one that has been made can seem unstable, most of all where that element is among its competing phases.", "r²SCAN can give a metal moments that are too large, or that the real one lacks, and can choose the wrong order."], "values": {"filled_shells": {"Sc 3d": {"electrons_per_atom": 1.9, "centre_eV": -1.41, "lower_mark_eV": -3.0, "upper_mark_eV": -0.2}, "Co 3d": {"electrons_per_atom": 7.9, "centre_eV": -1.97, "lower_mark_eV": -2.6, "upper_mark_eV": -1.2}, "Sn 5s": {"electrons_per_atom": 1.4, "centre_eV": -7.88, "lower_mark_eV": -8.2, "upper_mark_eV": -5.4}, "Sn 5p": {"electrons_per_atom": 3.6, "centre_eV": -2.54, "lower_mark_eV": -4.0, "upper_mark_eV": -1.0}}, "states_at_the_fermi_level_per_eV_per_atom": 0.73, "mean_states_per_eV_per_atom_in_ranges_from_the_fermi_level": {"−1.5 to 0 eV": 0.88, "−0.3 to 0 eV": 0.84, "0 to 0.3 eV": 0.77, "0 to 1.5 eV": 1.27}, "shares_at_the_fermi_level_percent": {"Sc 3d": 74, "Co 3d": 9, "Sn 5p": 2, "the rest": 15}, "states_at_the_fermi_level_per_eV_per_atom_of_its_element": {"Sc 3d": 0.74, "Co 3d": 0.38, "Sn 5s": 0.022, "Sn 5p": 0.14}}, "structure": {"cell": {"a": 8.218, "b": 12.309, "c": 4.792, "beta": 103.12}, "sites": [["Sc", "4g", 0, 0.2523, 0], ["Sc", "4i", 0.3881, 0, 0.2003], ["Sc", "8j", 0.1974, 0.132, 0.5756], ["Co", "4h", 0, 0.3119, 0.5], ["Sn", "2a", 0, 0, 0]], "relaxed_in": "r²SCAN", "starting_structure": "a calculated one from the Alexandria database"}, "ground_state": {"method": "r²SCAN", "program": "our DFT code", "energy_above_hull_meV_per_atom": 85, "magnetic_order": "antiferromagnetic"}, "notes_on_the_results": {"notes": ["Within 1.5 eV of the Fermi level the density of states, per eV and atom and averaged over about 0.1 eV, is highest (1.65) at the lower end of that range. Within 1.5 eV of the Fermi level it is lowest (0.69) at −0.95 eV."]}, "run_times": {"this_property": ["Our DFT code, r²SCAN single point with density of states (22 atoms, 120 k-points, 672-point k-mesh for the density of states, spin-polarised): 3.5 min on 16 vCPUs (AMD EPYC)."]}}